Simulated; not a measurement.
{"material": "amorphous SiO₂/largely crystalline HfO₂ with an oxide layer of 50% Dy and 50% Ge", "family": "dipole layers between amorphous silica and largely crystalline hafnia", "design": {"dopant": "Ge", "codopant": "Dy", "share": 50}, "added_cations_1e14_per_cm2": {"Dy": 3.63, "Ge": 3.63}, "method": "Learned potentials made this structure. NEP89 quenched the two films, and PET-MAD relaxed them, and then, with every mass set to 25 u, melted the middle of the stack at 5000 K, held it at 3200 K for 4.5 ps, cooled it to 1400 K in 9 ps and then to 100 K, and relaxed it. r²SCAN in our DFT code at 500 eV (PAW, Γ point, dipole correction) then relaxed it for up to 12 steps, towards 0.12 eV/Å. Atoms tagged 0 stayed where the potentials put them, and those tagged 2 moved as one body. The undoped stacks' and crystalline oxides' values were calculated beforehand in our DFT code, with the same PAW files. A threshold shift is the vacuum step of a blank, which is the same stack with a layer of HfO₂, less this stack's. The learned potential is poor for open 4f shells, so it melted Y in place of Dy, and only the DFT relaxation tells the two apart. There Dy is trivalent, with its 4f electrons held in the core, so their levels are left out of the gap.", "check_against_measurements": "This method missed its check: for six elements, differences between mean shifts were 0.32 V off, where 0.25 was allowed and predicting no change gives 0.44. That supports a large change's direction, and not its size. The other quantities are unchecked. Measured with Dy alone, in other stacks: about −0.25 V from a 1 nm cap, of which an unknown share reached the interface (Van Elshocht et al., Journal of Vacuum Science and Technology B 27, 209, 2009). No measured shift was compared for Ge.", "limits": "There is no silicon channel, gate metal or fixed charge, and the layer was put at the interface by hand. The potentials have no explicit long-range electrostatics. PET-MAD's energies favour large dipoles more than r²SCAN's do, so it probably exaggerates differences between layers. The slab's free faces can set its gap. The melt's height is fixed by an assumed volume for each oxide, which the added thickness mostly repeats.", "note": "This is one small glass. Its step scatters from glass to glass by 0.6 to 1.2 V, depending on the layer, so only the mean of many is a prediction. A state's shares are as our DFT code divides it among the atoms, and another division would give other shares.", "caution": "Some of these results are doubtful; see the notes after them.", "zero_of_the_shifts": "The blank only adds HfO₂ to HfO₂, which should shift nothing, yet its vacuum step lies 0.26 ± 0.05 V from that of the stack with no layer, for an unknown cause. So the zero of these shifts is unsure by about that much, and those from the blank were mostly more negative than the measured ones. This layer's mean shift is negative from the blank and positive from the stack with no layer, so the calculation doesn't show which way it moves a threshold.", "threshold_shift_of_all_cells_V": {"mean": -0.188, "standard_error": 0.068, "cells": 127, "mean_from_the_stack_with_no_layer": 0.074}, "r2SCAN": {"vacuum_step_hafnia_less_silica_eV": -1.569, "slab_gap_eV": 4.161, "highest_filled_state_shares": {"O": 0.95, "Si": 0.0, "Hf": 0.04, "Ge": 0.0, "Dy": 0.01}, "lowest_empty_state_shares": {"O": 0.58, "Si": 0.03, "Hf": 0.21, "Ge": 0.14, "Dy": 0.03}, "threshold_shift_V": -0.256, "largest_force_left_eV_per_angstrom": 0.081, "dopants": {"Dy": {"effective_coordination_number": 4.79, "oxygen_bond_angstrom": 2.221, "share_of_its_oxygens_on_Si": 0.12, "share_of_its_oxygens_on_Hf": 0.76}, "Ge": {"effective_coordination_number": 4.03, "oxygen_bond_angstrom": 1.768, "share_of_its_oxygens_on_Si": 0.25, "share_of_its_oxygens_on_Hf": 0.5}}, "Si_O_Si_bridges": 45, "oxygens_on_one_Si": 6, "O_O_bonds": 0}, "structure_from_the_learned_potentials": {"cell_angstrom": [10.5, 10.5, 29.0], "elements": "O Si O O O O O O Si Si O O O Si O O O Si O O Si O O O Si Si O Si Si Si Si O O O O O O Si Si O Si O Si O O O O O Si Si O O O Si O O O Si O O Si O Si O O Si Si O O O O O Hf O O O Hf O O O O O O O O O Hf O Hf O O O O O O O Hf O O O O O Hf O Hf O O O Hf O Hf Hf Hf O O O Hf O Hf Hf O O O Hf Hf O Hf O Hf O O Hf O O O Hf O Hf Hf Hf O Hf O O Ge O O O Dy Ge O Dy Ge O Dy O Dy O O O O O Ge O O O", "tags": "1100001100011111010100011011000110001000100101011100010010010101011010002121112222112222121221221112211112122222121211112112212221221111121221111111111111111111111111", "positions_angstrom": [[8.904, 3.815, 12.387], [0.741, 1.337, 9.291], [7.84, 9.416, 5.669], [8.157, 5.403, 7.458], [1.144, 0.239, 5.916], [3.814, 4.537, 5.656], [4.535, 9.977, 10.125], [6.61, 1.067, 9.753], [5.002, 1.686, 6.191], [2.759, 5.348, 6.619], [5.724, 2.92, 5.446], [3.789, 1.581, 11.544], [5.078, 3.195, 9.903], [3.231, 0.175, 10.915], [6.88, 5.348, 11.798], [8.014, 9.065, 13.171], [7.448, 3.324, 8.967], [8.432, 5.105, 11.505], [1.737, 1.59, 8.038], [0.787, 9.962, 13.886], [8.158, 5.497, 5.831], [0.932, 2.723, 5.718], [3.029, 6.828, 6.038], [8.9, 4.976, 9.941], [0.027, 6.951, 11.036], [9.995, 9.21, 8.722], [10.04, 8.061, 9.924], [1.154, 3.973, 10.932], [6.322, 9.556, 6.235], [4.019, 7.942, 6.653], [8.679, 4.283, 8.509], [5.08, 5.868, 10.08], [9.252, 6.432, 11.92], [1.177, 5.092, 6.518], [6.14, 9.698, 7.853], [0.122, 8.522, 5.673], [1.161, 3.804, 12.517], [4.744, 5.787, 8.515], [5.435, 4.437, 5.9], [9.903, 0.354, 8.771], [5.292, 5.549, 11.662], [5.652, 0.36, 5.575], [0.051, 3.935, 6.296], [4.772, 6.761, 12.611], [9.838, 3.474, 7.69], [4.502, 4.199, 12.144], [8.956, 8.503, 7.709], [1.816, 0.442, 10.133], [0.877, 9.449, 12.345], [6.159, 2.413, 9.044], [4.578, 7.365, 8.09], [5.369, 8.294, 5.821], [9.338, 4.465, 5.342], [8.279, 10.04, 11.871], [8.583, 6.984, 5.431], [2.973, 9.179, 6.563], [0.33, 2.699, 10.129], [1.333, 9.26, 6.52], [5.412, 1.902, 7.737], [2.639, 3.683, 10.365], [9.041, 8.372, 6.087], [7.893, 1.073, 12.27], [1.845, 1.586, 6.418], [7.312, 9.452, 10.606], [5.596, 4.886, 7.462], [3.963, 3.119, 11.05], [6.12, 10.06, 9.532], [3.397, 1.702, 6.009], [0.901, 7.849, 12.078], [3.217, 5.222, 8.202], [0.969, 8.95, 8.076], [6.674, 5.241, 5.201], [6.431, 7.653, 23.372], [4.074, 10.062, 15.637], [10.388, 5.914, 23.746], [8.247, 6.07, 16.912], [5.35, 0.773, 16.438], [9.309, 2.35, 20.151], [2.329, 9.41, 23.793], [5.134, 9.402, 23.742], [2.648, 4.155, 21.969], [10.428, 4.166, 21.782], [4.187, 9.43, 20.142], [6.9, 7.574, 18.982], [2.33, 5.904, 23.787], [7.904, 0.656, 21.981], [6.43, 0.653, 23.369], [7.576, 9.407, 23.799], [0.258, 3.961, 19.635], [10.435, 0.657, 21.785], [3.974, 7.455, 17.866], [10.38, 2.418, 23.736], [2.654, 0.655, 21.978], [0.943, 6.725, 17.596], [5.185, 7.647, 21.784], [7.906, 7.66, 21.988], [9.933, 7.209, 16.347], [4.319, 5.861, 20.14], [1.536, 0.967, 16.137], [5.177, 4.152, 21.776], [2.324, 2.409, 23.788], [9.346, 7.831, 18.382], [2.227, 9.524, 15.3], [10.376, 6.047, 14.897], [0.072, 0.556, 19.64], [10.436, 7.671, 21.793], [1.018, 9.336, 19.551], [7.9, 4.161, 21.976], [3.768, 5.904, 22.259], [7.571, 2.406, 23.787], [9.018, 5.91, 22.272], [1.18, 4.159, 23.366], [0.474, 7.357, 19.522], [5.183, 0.649, 21.781], [3.911, 2.434, 20.208], [5.133, 5.898, 23.738], [4.914, 7.665, 19.49], [8.881, 9.784, 20.112], [8.069, 9.393, 18.371], [5.061, 4.019, 19.616], [5.129, 2.405, 23.735], [9.443, 2.2, 14.51], [9.214, 0.652, 17.92], [1.186, 7.66, 23.376], [1.181, 0.659, 23.37], [6.943, 4.668, 18.865], [3.77, 9.406, 22.264], [7.576, 5.903, 23.797], [9.014, 2.41, 22.262], [9.537, 3.942, 18.098], [10.386, 9.418, 23.757], [3.764, 2.406, 22.258], [3.988, 4.076, 17.91], [6.859, 0.227, 15.159], [0.587, 8.973, 16.273], [2.609, 2.388, 17.112], [6.402, 2.299, 19.677], [6.426, 4.154, 23.364], [7.985, 2.753, 18.48], [9.022, 9.41, 22.276], [2.655, 7.658, 21.981], [5.007, 0.764, 19.668], [1.242, 2.242, 18.945], [9.218, 5.905, 19.997], [8.014, 6.141, 18.636], [4.48, 5.615, 15.307], [6.838, 2.397, 16.912], [2.967, 7.716, 14.76], [2.878, 5.844, 16.97], [4.534, 7.059, 14.33], [4.264, 2.356, 15.79], [5.78, 3.896, 15.678], [7.208, 9.091, 14.728], [6.002, 7.868, 14.89], [0.362, 4.053, 14.443], [8.447, 8.891, 16.051], [9.918, 0.361, 15.714], [6.264, 10.302, 18.239], [1.763, 3.939, 16.187], [2.513, 9.792, 12.093], [3.962, 1.048, 18.006], [9.946, 10.035, 11.683], [8.151, 2.47, 13.31], [0.826, 5.578, 10.562], [6.752, 3.162, 13.994], [1.394, 5.582, 19.807]]}, "structure_after_r2SCAN": {"cell_angstrom": [10.5, 10.5, 29.0], "elements": "O Si O O O O O O Si Si O O O Si O O O Si O O Si O O O Si Si O Si Si Si Si O O O O O O Si Si O Si O Si O O O O O Si Si O O O Si O O O Si O O Si O Si O O Si Si O O O O O Hf O O O Hf O O O O O O O O O Hf O Hf O O O O O O O Hf O O O O O Hf O Hf O O O Hf O Hf Hf Hf O O O Hf O Hf Hf O O O Hf Hf O Hf O Hf O O Hf O O O Hf O Hf Hf Hf O Hf O O Ge O O O Dy Ge O Dy Ge O Dy O Dy O O O O O Ge O O O", "tags": "1100001100011111010100011011000110001000100101011100010010010101011010002121112222112222121221221112211112122222121211112112212221221111121221111111111111111111111111", "positions_angstrom": [[8.913, 3.71, 12.349], [0.751, 1.301, 9.28], [7.84, 9.416, 5.669], [8.157, 5.403, 7.458], [1.144, 0.239, 5.916], [3.814, 4.537, 5.656], [4.565, 9.972, 10.102], [6.683, 1.017, 9.703], [5.002, 1.686, 6.191], [2.759, 5.348, 6.619], [5.724, 2.92, 5.446], [3.77, 1.533, 11.566], [5.14, 3.108, 9.963], [3.253, 0.137, 10.895], [6.898, 5.292, 11.828], [8.108, 8.866, 12.983], [7.448, 3.324, 8.967], [8.449, 5.038, 11.511], [1.737, 1.59, 8.038], [0.727, 9.751, 13.726], [8.158, 5.497, 5.831], [0.932, 2.723, 5.718], [3.029, 6.828, 6.038], [8.899, 4.964, 9.939], [0.042, 6.843, 10.934], [9.995, 9.21, 8.722], [10.017, 7.964, 9.851], [1.199, 3.899, 10.837], [6.322, 9.556, 6.235], [4.019, 7.942, 6.653], [8.679, 4.283, 8.509], [5.139, 5.81, 10.052], [9.319, 6.341, 11.904], [1.177, 5.092, 6.518], [6.14, 9.698, 7.853], [0.122, 8.522, 5.673], [1.245, 3.691, 12.412], [4.744, 5.787, 8.515], [5.435, 4.437, 5.9], [9.903, 0.354, 8.771], [5.311, 5.492, 11.63], [5.652, 0.36, 5.575], [0.051, 3.935, 6.296], [4.754, 6.742, 12.496], [9.838, 3.474, 7.69], [4.475, 4.174, 12.124], [8.956, 8.503, 7.709], [1.828, 0.4, 10.119], [0.909, 9.327, 12.177], [6.192, 2.372, 9.04], [4.578, 7.365, 8.09], [5.369, 8.294, 5.821], [9.338, 4.465, 5.342], [8.328, 9.894, 11.72], [8.583, 6.984, 5.431], [2.973, 9.179, 6.563], [0.325, 2.656, 10.089], [1.333, 9.26, 6.52], [5.412, 1.902, 7.737], [2.68, 3.589, 10.267], [9.041, 8.372, 6.087], [7.925, 0.911, 12.115], [1.845, 1.586, 6.418], [7.338, 9.339, 10.478], [5.596, 4.886, 7.462], [3.97, 3.06, 11.048], [6.14, 10.027, 9.498], [3.397, 1.702, 6.009], [0.988, 7.74, 11.904], [3.217, 5.222, 8.202], [0.969, 8.95, 8.076], [6.674, 5.241, 5.201], [6.348, 7.258, 23.025], [4.104, 9.762, 15.156], [10.304, 5.519, 23.399], [8.26, 5.717, 16.551], [5.302, 0.453, 16.104], [9.244, 1.974, 19.824], [2.246, 9.016, 23.446], [5.051, 9.007, 23.395], [2.565, 3.76, 21.622], [10.345, 3.771, 21.436], [4.129, 9.045, 19.807], [6.844, 7.178, 18.611], [2.247, 5.51, 23.44], [7.82, 0.261, 21.634], [6.346, 0.258, 23.022], [7.492, 9.012, 23.452], [0.176, 3.601, 19.305], [10.351, 0.262, 21.439], [3.914, 7.134, 17.56], [10.296, 2.023, 23.39], [2.57, 0.26, 21.631], [0.905, 6.399, 17.318], [5.101, 7.252, 21.437], [7.823, 7.265, 21.641], [9.94, 6.925, 16.064], [4.266, 5.48, 19.795], [1.51, 0.668, 15.906], [5.094, 3.757, 21.429], [2.24, 2.014, 23.441], [9.287, 7.452, 18.099], [2.198, 9.284, 15.085], [10.476, 5.818, 14.614], [0.013, 0.183, 19.315], [10.353, 7.276, 21.446], [0.962, 8.974, 19.249], [7.817, 3.766, 21.629], [3.685, 5.509, 21.912], [7.488, 2.012, 23.44], [8.935, 5.515, 21.925], [1.097, 3.764, 23.019], [0.412, 6.992, 19.23], [5.1, 0.254, 21.434], [3.845, 2.053, 19.845], [5.05, 5.503, 23.391], [4.874, 7.287, 19.163], [8.817, 9.405, 19.78], [8.01, 9.011, 18.036], [5.016, 3.642, 19.286], [5.046, 2.01, 23.388], [9.409, 1.956, 14.341], [9.148, 0.312, 17.627], [1.103, 7.265, 23.029], [1.097, 0.264, 23.024], [6.878, 4.288, 18.474], [3.686, 9.011, 21.918], [7.492, 5.508, 23.45], [8.93, 2.015, 21.916], [9.464, 3.547, 17.756], [10.302, 9.023, 23.41], [3.681, 2.011, 21.911], [3.98, 3.748, 17.561], [6.903, -0.025, 14.899], [0.567, 8.696, 16.06], [2.589, 2.089, 16.865], [6.342, 1.922, 19.358], [6.343, 3.759, 23.017], [7.938, 2.333, 18.156], [8.939, 9.015, 21.93], [2.571, 7.263, 21.634], [4.944, 0.372, 19.323], [1.182, 1.889, 18.655], [9.141, 5.49, 19.653], [7.968, 5.75, 18.265], [4.514, 5.373, 15.083], [6.766, 2.02, 16.611], [2.908, 7.391, 14.706], [2.811, 5.557, 16.611], [4.52, 6.887, 14.228], [4.212, 2.041, 15.498], [5.699, 3.61, 15.503], [7.226, 8.836, 14.495], [6.038, 7.62, 14.759], [0.315, 3.783, 14.271], [8.453, 8.6, 15.809], [9.878, 0.066, 15.463], [6.207, 9.915, 17.917], [1.719, 3.633, 15.965], [2.549, 9.704, 12.041], [3.908, 0.65, 17.655], [9.992, 9.929, 11.507], [8.126, 2.294, 13.168], [0.844, 5.48, 10.45], [6.685, 2.931, 13.788], [1.319, 5.209, 19.516]]}, "notes_on_the_results": {"known_limit": "Where our DFT code holds a lanthanide's 4f shell in the core, it uses pslibrary's PAW files with an added f projector. That projector was set by agreement with VASP, so a repeat in VASP isn't wholly independent. "}, "run_times": ["melt and quench of 2 cells with the learned potential PET-MAD, 64 runs (166 atoms): 1,964 to 5,375 s each on 4 vCPUs (AMD EPYC, Intel Xeon).", "r²SCAN relaxation in our DFT code, 128 runs (166 atoms): 105 to 1,311 s each on 16 vCPUs (AMD EPYC, Intel Xeon).", "HSE06 single point in our DFT code, 4 runs (166 atoms): 472 to 553 s each on 16 vCPUs (AMD EPYC)."]}